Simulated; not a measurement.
{"material": "amorphous Ge₈Se₉₂", "nominal_atomic_percent": {"Ge": 8.0, "Se": 92.0}, "how_its_cells_were_made": "A learned potential (a NEP) cooled 6 melts of about 100 atoms (starting temperature 1200 K) at 0.7 K/ps, under 0.3 GPa, and another, PET-MAD, annealed them. VASP, in r²SCAN+rVV10 without spin, then relaxed each glass's atoms and volume at 0 K. The melts were cooled under a load, which was chosen to bring six trial glasses near their measured densities. So fast a quench leaves more disorder than a real glass has, and the composition may really crystallise or unmix.", "cell": "Number 2 of 6. One cell's values scatter about the glass's.", "atoms_in_the_cell": {"Ge": 8, "Se": 92}, "structure": {"method": "A learned potential's quench, last relaxed in r²SCAN+rVV10 by our DFT code.", "cubic_cell_side_angstrom": 14.676, "positions_angstrom": {"Ge": [[2.89, 13.4, 13.42], [6.61, 9.14, 3.68], [1.85, 2.01, 13.97], [3.28, 8.98, 2.62], [1.58, 5.08, 14.22], [1.72, 9.57, 9.67], [12.87, 9.05, 12.71], [2.19, 3.6, 7.88]], "Se": [[3.41, 6.52, 13.89], [0.51, 2.14, 4.07], [6.42, 7.52, 9.56], [0.61, 13.63, 12.71], [12.54, 6.68, 2.74], [6.73, 4.5, 13.69], [4.49, 13.24, 8.57], [11.25, 8.47, 7.33], [4.65, 4.74, 12.79], [10.76, 8.01, 12.38], [1.68, 10.95, 11.62], [7.08, 3.24, 2.83], [8.26, 10.12, 5.07], [4.24, 6.83, 2.96], [7.31, 11.17, 9.95], [0.12, 0.48, 14.45], [4.63, 8.07, 10.95], [11.63, 4.82, 11.28], [12.47, 4.49, 6.62], [14.34, 6.42, 14.59], [11.79, 2.87, 2.89], [10.61, 9.53, 0.82], [8.08, 1.59, 11.41], [6.23, 8.06, 0.24], [7.87, 8.06, 1.95], [10.92, 5.04, 3.22], [3.93, 11.68, 12.12], [8.33, 1.59, 6.06], [5.42, 7.48, 4.93], [9.5, 11.24, 9.27], [10.69, 7.33, 14.65], [14.66, 7.49, 12.47], [3.87, 0.9, 13.34], [4.69, 1.36, 4.85], [14.43, 13.55, 9.09], [11.63, 2.65, 10.38], [1.29, 0.56, 9.65], [10.32, 9.0, 9.42], [11.16, 14.11, 7.36], [2.04, 3.43, 1.19], [9.89, 2.91, 14.06], [2.36, 9.29, 0.44], [6.83, 11.44, 14.1], [8.13, 5.89, 12.3], [8.62, 12.45, 2.21], [11.08, 1.03, 0.11], [0.36, 4.34, 9.25], [11.55, 11.84, 6.83], [10.37, 5.0, 7.51], [2.57, 12.47, 7.43], [4.32, 4.12, 8.89], [12.84, 10.12, 0.18], [11.61, 1.68, 4.87], [4.44, 2.41, 10.53], [6.25, 1.22, 6.77], [12.21, 14.19, 9.48], [2.72, 10.16, 7.61], [12.68, 11.3, 3.45], [1.33, 11.31, 1.08], [7.31, 5.42, 10.18], [12.07, 13.36, 2.5], [6.74, 13.75, 1.96], [7.13, 9.23, 13.13], [5.0, 10.65, 2.84], [10.04, 13.89, 3.52], [2.59, 7.36, 9.92], [2.11, 1.25, 7.53], [13.54, 11.76, 5.58], [5.24, 3.52, 4.25], [13.23, 10.73, 11.08], [10.44, 12.3, 13.41], [11.39, 14.33, 12.86], [7.48, 8.95, 6.97], [9.82, 6.92, 6.27], [6.23, 0.87, 10.19], [2.57, 4.74, 5.83], [3.01, 12.93, 1.06], [13.11, 8.03, 4.61], [5.78, 2.3, 1.07], [14.03, 9.35, 9.34], [1.75, 9.69, 4.31], [8.15, 12.72, 12.72], [6.04, 10.48, 7.98], [6.17, 13.43, 6.97], [13.94, 5.86, 7.86], [0.62, 4.45, 4.53], [1.27, 3.63, 12.33], [7.21, 0.69, 0.23], [9.48, 2.34, 9.55], [13.89, 1.29, 5.75], [11.69, 4.38, 13.61], [0.71, 7.79, 5.19]]}}, "density": {"method": "The volume that VASP's r²SCAN+rVV10 gave after the learned potential's quench.", "known_error": "It was about 4% under the measured density in 32 chalcogenide glasses and films.", "g_per_cm3": 4.12}, "thermal_conductivity": {"method": "Calculated by the harmonic theory of Allen and Feldman, in r²SCAN+rVV10 without spin, by our plane-wave PAW DFT code. That relaxed the cell's atoms again at its volume, to 0.003 eV/Å, and found its force constants by perturbation theory, at 300 eV and Γ. They were interpolated to 4×4×4 wavevectors, with the long-ranged forces of the Born charges. A mode's diffusivity sums its couplings to the others by the heat flux, and we gave that sum's delta function a Gaussian's standard deviation of 0.35 meV, which is four spacings of the lower half of the modes. The modes have Bose–Einstein statistics, and the structure is frozen at every temperature. Anharmonicity, the long free paths of sound waves, any electrons' heat and a film's interfaces are left out.", "known_error": "It usually reads low, and it failed its check on changes. For about 35 chalcogenide glasses and films at room temperature, it gave a median of about 0.75 of the measured value, and 0.6 to 1.15 for eight in ten. Most bulk selenides read about 0.7, as did Ge₂Sb₂Te₅, the best-measured film, while one laboratory's films and two Te-rich glasses mostly read high. It followed the changes among bulk Ge–Ga–Se glasses, but among like tellurides it did worse than assuming none. Other temperatures are unchecked, and many such glasses soften or crystallise below 600 K.", "at_300_k_w_per_m_k": 0.124, "along_x_y_and_z_at_300_k_w_per_m_k": [0.117, 0.134, 0.122], "by_temperature_w_per_m_k": {"100 K": 0.115, "150 K": 0.12, "200 K": 0.123, "250 K": 0.124, "300 K": 0.124, "400 K": 0.125, "500 K": 0.125, "600 K": 0.126}}, "dielectric_response": {"method": "Perturbation theory in r²SCAN+rVV10 by our DFT code, on one shifted k-point, with the ions' part from the harmonic modes at Γ. One soft mode can dominate that part in a cell.", "known_error": "These weren't checked against measurements, and defect levels in a quenched cell's gap can inflate them. In 99 chalcogenide cells the electronic constant was a median 6% above that of a method in VASP, and the static one 9%.", "electronic_dielectric_constant": 6.86, "static_dielectric_constant": 8.39, "mean_born_charges_e": {"Ge": 2.4, "Se": -0.21}}, "run_times": ["r²SCAN+rVV10 relaxation, perturbation theory with a field and Allen–Feldman sums in our DFT code (100 atoms): 993 s on 16 vCPUs (AMD EPYC)."]}